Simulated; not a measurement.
{"film": "amorphous In–W–Zn oxide (In:W:Zn = 3:1:2)", "defect": "one H in an oxygen vacancy", "series": "Single H atoms in oxygen vacancies in amorphous In–W–Zn oxide (In:W:Zn = 3:1:2), from site to site", "method": "Plane-wave PAW DFT in our DFT code, at the one k-point (¼, ¼, ¼) and at the film's own fixed lattice. r²SCAN found the structures, with the middle of a smooth cutoff at 330 eV in the searches and then at 540 eV. HSE06, DD-PBE0 and HISS are single points at those structures, at 510 eV. DD-PBE0 has 1/ε∞ = 0.254 of exact exchange, by the film's calculated ε∞, and HISS is a double range-separated hybrid. An even number of electrons was relaxed without spin, and then tested for a lower magnetic state in r²SCAN, but in the hybrids' single points only at saddles with a narrow gap, and where W has about a fifth or more of r²SCAN's highest filled level. \"HSE06, relaxed\" is no single point, but has each structure converged again in HSE06. At each charge DFT relaxed starting structures about the site, and for a full shell that stayed there a learned potential proposed more. The lowest form at the site was taken, which needn't be the lowest in the cell. Where hops were searched, it then settled, step by step, into any lower minimum that it reaches with its electrons kept, either over less than 0.2 eV or, if that minimum is no hop away, by a way no higher than its lowest hop. Values are for the settled form unless they say otherwise. No search was made for single electrons on one or two W ions, which r²SCAN may not hold. Only forms with the H on metal were searched, and a hydroxyl beside trapped electrons may lie lower, as one did by 1.1 eV in r²SCAN in a cell of amorphous SnO₂. Further electrons count as the defect's if a metal within 4.2 Å of the H has a good share of them, so their trap may be a new bond beside it. Some starts at −1 moved metals, an O or the H by 1 to 3 Å to make room for one, and how fast such a form arises is unknown. The learned potential followed up only the first round of those starts, and only where that gave a new or lower form. A formation energy has the Fermi level at the conduction edge, counts O from ½O₂ and H from ½H₂ at rest, and has Kumagai and Oba's correction for a charge's images. A level (q/q′) is the Fermi level at which those charges tie. Levels are counted from the same method's conduction edge in the perfect cell, with its atoms at rest, so a negative one is in the gap and a positive one in the band. That edge is at Γ, from a 2×2×2 mesh. Electrons that spread over more than a quarter of the atoms are the band's, and give no value. Atoms' shares and charges, lengths and harmonic wavenumbers are r²SCAN's. A free energy adds the ideal gas and three modes for each atom that comes or goes, and no other change in the film's vibrations or edges. To see whether the glass itself had relaxed, each full shell's form was undone, with any missing O put back in the best of up to 25 holes. A form one hop away wasn't, and may include such a gain. It's the end of one of the lowest few hops, and others may end lower. A metal counts as bonded to O and to H within 2.65 and 2.45 Å for In, 2.55 and 2.25 Å for W and 2.5 and 2.25 Å for Zn. A bond to O is broken or made if it passes that by 0.15 Å on both sides. Coordinates are in Å from the O, the vacant site, the H or the middle of two H.", "film's_making": "The film is modelled by 6 cubic and periodic cells of 155 atoms, with no surface and no hydrogen of their own. They're fully oxidised (In at +3, W at +6, Zn at +2), so no cation dopes them, and they have no carriers. A learned potential cooled each from a melt, at 30 K/ps from 1,900 to 700 K, at no pressure. Its cations began mixed at random, and cells so small can't show whether they would separate. r²SCAN relaxed the cells to zero pressure, though a cube keeps a shear stress, mostly of 1 to 2 GPa, and aged them: it put a vacancy (neutral, and +2) or a proton at each O, or a hydride beside each metal atom, relaxed, undid that and relaxed again, and kept forms that were over 0.04 eV lower with no O–O or metal–metal bond. A wider search can still find lower ones. A sputtered or ALD film isn't made so, and its structure may differ.", "known_errors": "A random sample of defects was repeated, across some tens of amorphous oxides of In or Sn with various other cations. At the same structures, 34 r²SCAN levels differed in VASP by 0.03 eV, and 70 formation energies by 0.05 (root mean squares; 2 and 4% of the gap). From each method's conduction edge, 136 levels lay on average 0.53 eV higher in r²SCAN than in the RPA with G₀W₀'s edge, and 0.38 higher in HSE06 (20 and 14% of G₀W₀'s gap). DD-PBE0's and HISS's differed from the RPA's by 2 and 4% of it (root mean squares), though their gaps are 19 and 23% wider. None of those was a one-electron level, or that of a hydroxyl's own search. The following tests are of the same methods in amorphous In–Ga–Zn oxides, and not in this film. At 34 sites r²SCAN's search was repeated with twice the effort and another seed. Of their 60 forms, 49 kept their energy within 0.05 eV. Seven came out lower, by up to 0.4 eV (about 30% of r²SCAN's gap), and four higher, by up to 0.75. Forms in five compositions were relaxed again in cells eight times as large, in r²SCAN at the lower cutoff and with no new search. Some bare vacancies then gave their electrons to the band, and fell by 0.4 to 1.5 eV (30% of r²SCAN's gap or more), so the small cell can hold forms that a film wouldn't. They were all three neutral ones whose filled level lay within 0.3 eV of the conduction edge, three of 13 from there to 0.7, and seven of nine at +1 within 0.6, but none of 13 deeper forms. With electrons kept at the defect, 39 levels moved by 0.05 eV (root mean square; 4% of that gap), and 81 formation energies by 0.06, but 20 others, in which more than five atoms move over 0.5 Å, by 0.18 (15%). Those tests were made before starts that rearrange the film were added at −1. With about twice the starts, that form's energy then stayed within 0.05 eV at 11 of 16 sites, fell at two, by up to 0.7 eV (about half of r²SCAN's gap), and rose at three, by up to 0.5. In cells eight times as large, 20 forms with two electrons trapped beside one H were relaxed again too. Five of the nine whose filled level lay over r²SCAN's conduction edge or within 0.3 eV of it gave them to the band, but none of 11 deeper ones. With their electrons kept, their levels moved by 0.05 eV (root mean square; 3% of r²SCAN's gap).", "lab_check": "Nothing that this method gives for defects in this film has been checked against measurements. Against six measured amorphous oxides with Sn or Mg, HSE06's gaps were on average 31% too narrow, and HISS's and DD-PBE0's 12 and 15% off (root mean squares). What follows is of the same method in oxides of In, Ga and Zn alone. We found no measured thermodynamic level or formation energy of this defect in an amorphous film, so those and their trends with composition are unchecked. In crystalline ZnO, r²SCAN makes H on an O site a shallow donor, as is observed. Five of hydrogen's harmonic wavenumbers in crystalline ZnO and In₂O₃ were 5.3% from measured ones in r²SCAN (root mean square, with the stretches' anharmonicity taken out), which just misses our bar of 5%. This defect's two were 8% low and 5% high. HSE06's gap of amorphous InGaZnO₄ is 21% under measured ones, and DD-PBE0's and HISS's are 8 to 9% over.", "cell": {"atoms": "In30 W10 Zn20 O95", "side_Å": 12.83, "film's_density_g/cm³": 6.67}, "site": "cell 1, site 108 (In2Zn2), an O that was chosen at random, apart from its cell's others", "that_O_in_the_perfect_film": {"its_metals_(and_how_many_O_each_has)": "Zn at 1.94 Å (4 O), Zn at 1.99 Å (4 O), In at 2.16 Å (6 O), In at 2.48 Å (6 O)", "Bader_charge_e": -1.28, "electron's_potential_energy_over_the_mean_at_O_eV": 0.76, "atoms_within_3.5_Å_xyz": "O 0.00 0.00 0.00; Zn 1.51 0.56 -1.08; Zn 1.27 -0.85 1.28; In -1.84 -1.08 -0.31; In 0.22 2.12 1.27; O 0.55 0.56 2.59; O 1.88 2.22 -0.01; O 2.82 -0.76 -0.06; O -0.49 1.17 -2.68; O -1.52 2.56 0.20; O -0.87 -2.98 -0.46; O 0.76 -1.49 -2.73; O -2.08 -1.70 1.79; O -1.89 -1.01 -2.52; O 0.55 -2.12 2.55; Zn -2.03 2.12 -1.65; O -3.37 0.39 0.38"}, "cell's_gap_eV": {"r²SCAN": 1.93, "HSE06": 3.01, "DD-PBE0": 3.77, "HISS": 3.9, "HSE06, relaxed": 3.03}, "calculated_static_permittivity_in_the_correction": 18.7, "charges": [{"charge": "+1", "starting_structures": "28", "hydrogen_is": "H on metal", "hydrogen": [{"nearest_O_Å": 2.744, "its_metals": "Zn at 1.72 Å (3 O), In at 2.16 Å (5 O)", "Bader_charge_e": -0.45}], "from_the_chosen_site_Å": 0.35, "film's_change": {"furthest_move": "Zn by 0.82 Å", "move_over_0.5_Å": "1 Zn", "bonds_broken": "1 Zn–O", "bonds_made": "1 In–O and 1 Zn–O"}, "atoms_within_3.5_Å_xyz": "H 0.00 0.00 0.00; Zn 1.43 0.65 -0.70; In -1.88 -1.07 -0.04; O -0.42 1.30 -2.38; Zn 1.99 -0.29 1.96; O 0.85 -1.33 -2.41; O 0.59 0.92 2.74; O 2.90 -0.55 0.22; O -0.77 -2.86 -0.14; O -1.80 -0.88 -2.23; O 1.90 2.32 0.34; O -1.43 2.70 0.49; In 0.33 2.71 1.69; O -1.91 -1.56 2.10; Zn -1.95 2.28 -1.37; O -3.28 0.47 0.67; O 0.87 -1.73 2.82", "H's_wavenumbers_cm⁻¹": [1167, 733, 664], "formation_energy_eV": {"r²SCAN": 2.98, "HSE06": 3.03, "DD-PBE0": 3.38, "HISS": 3.62, "HSE06, relaxed": 3.06}, "of_which_the_images'_correction_in_r²SCAN_eV": 0.07, "to_add_for_a_free_energy_eV": {"for its H, against 0.05 bar of H₂": {"100 °C": 0.27, "250 °C": 0.39}, "note": "Those two gases can't be in equilibrium together. In H₂, water sets a far lower potential for O, which wasn't calculated."}}, {"charge": "0", "starting_structures": "9, of which 4 gave electrons to the conduction band", "hydrogen_is": "H on metal", "hydrogen": [{"nearest_O_Å": 2.732, "its_metals": "In at 1.78 Å (4 O), In at 2.37 Å (4 O)", "Bader_charge_e": -0.37}], "trapped_electrons": {"of_the_highest_filled_level": "In with 4 O has 25% (and gains 0.50 e), Zn with 4 O has 11% (and gains 0.11 e)", "closest_of_those_metals": "In–Zn at 2.95 Å, against 4.27 in the perfect film"}, "from_the_chosen_site_Å": 0.94, "film's_change": {"furthest_move": "In by 2.05 Å", "move_over_0.5_Å": "8 In, 11 O and 5 Zn", "bonds_broken": "8 In–O and 8 Zn–O", "bonds_made": "7 In–O and 7 Zn–O"}, "trapped_electrons'_Kohn–Sham_level_eV": {"r²SCAN": -0.68, "HSE06": -1.28, "DD-PBE0": -2.0, "HISS": -1.83, "HSE06, relaxed": -1.27}, "formation_energy_eV": {"r²SCAN": 4.13, "HSE06": 4.11, "DD-PBE0": 4.12, "HISS": 4.38, "HSE06, relaxed": 4.08}}, {"charge": "−1", "starting_structures": "74, of which 46 gave electrons to the conduction band, 3 trapped their charge elsewhere in the film and 3 went to another place or bonding", "hydrogen_is": "H on metal", "hydrogen": [{"nearest_O_Å": 2.734, "its_metals": "In at 1.74 Å (5 O)", "Bader_charge_e": -0.39}], "trapped_electrons": {"of_the_highest_filled_level": "In with 4 O has 18% (and gains 0.69 e), Zn with 3 O has 17% (and gains 0.41 e)", "closest_of_those_metals": "In–Zn at 2.63 Å, against 4.27 in the perfect film"}, "from_the_chosen_site_Å": 0.93, "film's_change": {"furthest_move": "In by 2.25 Å", "move_over_0.5_Å": "9 In, 12 O and 5 Zn", "bonds_broken": "8 In–O and 8 Zn–O", "bonds_made": "8 In–O and 7 Zn–O"}, "atoms_within_3.5_Å_xyz": "H 0.00 0.00 0.00; In -1.44 -0.98 0.06; In 2.06 -1.38 -0.32; O -1.12 -0.67 -2.40; O 0.34 -2.80 -0.05; O 0.25 1.67 -2.41; O -2.84 0.61 0.66; O 1.59 -0.84 -2.38; O -0.90 2.83 0.42; O -1.31 -1.63 2.15; Zn 2.43 0.06 1.85; O 0.95 1.27 2.62; Zn -1.36 2.52 -1.39; W 0.14 -0.15 -3.47; In -0.39 -0.15 3.46", "H's_wavenumbers_cm⁻¹": [1710, 623, 592], "trapped_electrons'_Kohn–Sham_level_eV": {"r²SCAN": -1.01, "HSE06": -1.65, "DD-PBE0": -2.37, "HISS": -2.17, "HSE06, relaxed": -1.7}, "formation_energy_eV": {"r²SCAN": 3.64, "HSE06": 3.34, "DD-PBE0": 3.0, "HISS": 3.28, "HSE06, relaxed": 3.29}, "of_which_the_images'_correction_in_r²SCAN_eV": 0.05, "to_add_for_a_free_energy_eV": {"note": "Those two gases can't be in equilibrium together. In H₂, water sets a far lower potential for O, which wasn't calculated."}}], "level_(+1/−1)_from_the_conduction_edge_eV": {"r²SCAN": 0.33, "HSE06": 0.15, "DD-PBE0": -0.19, "HISS": -0.17, "HSE06, relaxed": 0.11}, "stable_charge_at_the_conduction_edge,_before_any_hop": {"r²SCAN": "+1", "HSE06": "+1", "DD-PBE0": "−1", "HISS": "−1", "HSE06, relaxed": "+1"}, "those_methods_agree_on_it": false, "formation_energy_of_this_site's_vacancy_with_no_H,_before_any_settling_elsewhere,_by_charge_eV": {"+2": {"r²SCAN": 3.19, "HSE06": 3.35, "DD-PBE0": 4.05, "HISS": 4.2, "HSE06, relaxed": 3.4}, "0": {"r²SCAN": 3.45, "HSE06": 3.2, "DD-PBE0": 3.21, "HISS": 3.48, "HSE06, relaxed": 3.2}}, "energy_of_filling_it_from_H₂,_for_each_H,_with_electrons_at_the_conduction_edge_eV": {"from charge 0 to +1": {"r²SCAN": -0.48, "HSE06": -0.16, "DD-PBE0": 0.17, "HISS": 0.14, "HSE06, relaxed": -0.13}, "from charge +2 to +1": {"r²SCAN": -0.22, "HSE06": -0.32, "DD-PBE0": -0.67, "HISS": -0.58, "HSE06, relaxed": -0.34}}, "notes": ["At charge −1, the film doesn't go back once the defect is undone, but in r²SCAN stays 0.34 eV over where it began."], "note_on_the_runs": "A run of rough relaxations has up to four, with the time of all and the steps of the longest.", "run_times": ["rough r²SCAN relaxations of a search, in our DFT code, 46 runs (155 atoms): 99 to 2,716 s each on 4 vCPUs (AMD EPYC, Intel Xeon).", "relaxations with a learned potential, and not DFT, 2 runs (155 atoms): 4 to 12 s each on one shared H100.", "r²SCAN relaxation and single point, in our DFT code, 5 runs (155 atoms): 206 to 1,074 s each on 8 vCPUs (AMD EPYC, Intel Xeon).", "single points in HSE06, DD-PBE0, HISS, with the search for lower states, in our DFT code, 3 runs (155 atoms): 771 to 2,864 s each on 16 vCPUs (AMD EPYC, Intel Xeon).", "HSE06 relaxation and single point, in our DFT code, 3 runs (155 atoms): 468 to 1,721 s each on 16 vCPUs (AMD EPYC).", "r²SCAN force constants by finite differences, in our DFT code, 3 runs (155 atoms): 241 to 447 s each on 8 vCPUs (AMD EPYC, Intel Xeon).", "the molecule O₂ in each method, in our DFT code (2 atoms): 59 s on one H200.", "the molecule H₂ in each method, in our DFT code (2 atoms): 42 s on one H200.", "single points in HSE06, DD-PBE0, HISS, with the search for lower states, in our DFT code (155 atoms): 58 s on one H100.", "HSE06 relaxation and single point, in our DFT code (155 atoms): 25 s on one H100.", "single points in r²SCAN, HSE06, DD-PBE0, HISS, with the search for lower states, in our DFT code (155 atoms): 127 s on one H100.", "single points in HSE06, with the search for lower states, in our DFT code (155 atoms): 38 s on one H100."]}